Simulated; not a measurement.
{"formula": "K3Y2UTe6", "space_group": "C2/m", "property": "magnetic ground state among collinear orders", "method": {"name": "r²SCAN+rVV10", "program": "dft", "known_error": "On compounds of Ce, Yb and the actinides in our tests, it told rightly whether a magnet has a net moment or is an antiferromagnet in 29 of 41, and gave moments to 30 of 43 that have no magnetic order. Its competing phases and elements may have used any of our builds. Put on one zero, their energies agreed within 0.13 meV per atom in nine of ten, but about one magnetic run in fifty ended in another state."}, "notes": ["The moments are spins alone, and a site's is that within a sphere whose radius is about 0.4 of its atom's shortest bond.", "The values with spin–orbit coupling rest on a further run, with no atom moved and the spins started along c. All the others leave it out. A small change in an actinide's spin doesn't show that the coupling matters little.", "A partly filled 5f shell has several states in r²SCAN, and a calculation can end in one that is up to 0.1 eV per atom above the lowest, with another gap and another ranking of the magnetic orders.", "The moments on uranium are the spins alone, without the orbital moment, which opposes the spin and is usually as large or larger. The real moments on uranium, and their order, may be quite different, or they may vanish.", "The ground state's two gaps alone don't show whether spin–orbit coupling has inverted the bands.", "With spin–orbit coupling a gap in r²SCAN+rVV10 is usually too narrow, unless the bands are inverted, so it needn't be nearer the real one than the gap without."], "caution": "Some of these results are doubtful; see the notes after them.", "structure": {"cell": {"a": 7.812, "b": 13.53, "c": 8.512, "beta": 107.83}, "sites": [["K", "2a", 0, 0, 0], ["K", "4g", 0, 0.3355, 0], ["Y", "4h", 0, 0.167, 0.5], ["U", "2d", 0, 0.5, 0.5], ["Te", "4i", 0.2306, 0, 0.7134], ["Te", "8j", 0.2417, 0.3298, 0.7142]], "relaxed_in": "r²SCAN+rVV10", "starting_structure": "a calculated one from the Alexandria database"}, "values": {"magnetic_order": "ferromagnetic", "kind_of_order_is_decided_in_this_method": false, "net_moment_μB_per_formula_unit": 3.0, "magnetisation_T": 0.082, "site_moments_μB": {"U": 2.81}, "with_spin_orbit": {"sizes_of_spin_moments_μB": {"U": 2.68}, "net_spin_moment_μB_per_formula_unit": 2.89}, "without_it_on_the_same_k_points": {"sizes_of_spin_moments_μB": {"U": 2.81}, "net_spin_moment_μB_per_formula_unit": 3.0}, "list_of_orders": [{"order": "spins opposed in 2/3 of the U–U pairs at 7.81 Å and all at 8.51 Å", "energy_meV_per_magnetic_atom": -1.7}, {"order": "spins opposed in 2/3 of the U–U pairs at 7.81 Å and none at 8.51 Å", "energy_meV_per_magnetic_atom": -1.7}, {"order": "parallel spins", "energy_meV_per_magnetic_atom": 0}, {"order": "spins opposed in none of the U–U pairs at 7.81 Å and all at 8.51 Å", "energy_meV_per_magnetic_atom": 0.0}]}, "ground_state": {"method": "r²SCAN+rVV10", "program": "dft", "energy_above_hull_meV_per_atom": 2}, "notes_on_the_results": {"notes": ["By their coarse meshes of k-points, the list's energies can be several meV off.", "The magnetic order is undecided, since the lowest states are too close to rank with confidence. One of them has opposed spins and no net moment, and the values are for another.", "This is the lowest state found from seven collinear starts. The list's distances and energies, per U, are from rougher runs with fewer k-points, on the structure relaxed from parallel spins. With the full k-points, and relaxed only where that promised a gain, the best other state lies 0.5 meV per U higher. The gap depends on the order: in r²SCAN+rVV10 and on the same k-points, another state, with opposed spins and no net moment, has a gap that is 0.09 eV wider. The list leaves out the state without moments, which lies at +2160.", "In r²SCAN+rVV10, a gap as narrow as this crystal's is often half the real one, or less."]}}